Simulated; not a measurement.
{"formula": "Li2Mo2O5(SeO3)2", "space_group": "Pmn2_1", "property": "relaxed structure and ground state", "method": {"name": "revPBE+D3", "program": "dft", "in_general": "The crystal is relaxed with density functional theory in a plane-wave PAW code, using revPBE+D3, with spin. That is revPBE, a GGA functional, with the D3(BJ) correction for dispersion forces. DFT starts from a learned potential's guess (PET-MAD or PET-OMat) where that lies near the starting structure, and from the starting structure too where the guess goes far. A few collinear magnetic orders are tried wherever a moment survives, and the relaxation keeps the starting symmetry unless such an order lowers it. All this is at 0 K, for perfectly ordered crystals, without zero-point energy, spin–orbit coupling or a Hubbard U."}, "structure": {"cell": {"a": 8.301, "b": 16.709, "c": 19.274}, "sites": [["Li", "2a", 0, 0.003, 0], ["Li", "2a", 0, 0.0146, 0.4847], ["Li", "2a", 0, 0.4932, 0.2522], ["Li", "2a", 0, 0.4984, 0.7318], ["Li", "4b", 0.2289, 0.3408, 0.494], ["Li", "4b", 0.2305, 0.1663, 0.2426], ["Li", "4b", 0.237, 0.6743, 0.486], ["Li", "4b", 0.2407, 0.8374, 0.2427], ["Mo", "4b", 0.2028, 0.862, 0.5699], ["Mo", "4b", 0.2042, 0.8435, 0.0622], ["Mo", "4b", 0.2043, 0.0019, 0.8458], ["Mo", "4b", 0.205, 0.6478, 0.8154], ["Mo", "4b", 0.2072, 0.4891, 0.0948], ["Mo", "4b", 0.2082, 0.3508, 0.8119], ["Se", "2a", 0, 0.0127, 0.221], ["Se", "2a", 0, 0.1726, 0.8804], ["Se", "2a", 0, 0.2362, 0.3909], ["Se", "2a", 0, 0.2633, 0.6406], ["Se", "2a", 0, 0.2695, 0.1124], ["Se", "2a", 0, 0.4664, 0.926], ["Se", "2a", 0, 0.5207, 0.4669], ["Se", "2a", 0, 0.6581, 0.1259], ["Se", "2a", 0, 0.7036, 0.6737], ["Se", "2a", 0, 0.7833, 0.3655], ["Se", "2a", 0, 0.7991, 0.9196], ["Se", "2a", 0, 0.9826, 0.6777], ["O", "2a", 0, 0.0064, 0.7653], ["O", "2a", 0, 0.0079, 0.8973], ["O", "2a", 0, 0.106, 0.2501], ["O", "2a", 0, 0.1807, 0.687], ["O", "2a", 0, 0.2695, 0.8485], ["O", "2a", 0, 0.2772, 0.0275], ["O", "2a", 0, 0.3129, 0.4455], ["O", "2a", 0, 0.4019, 0.7903], ["O", "2a", 0, 0.4813, 0.0146], ["O", "2a", 0, 0.4915, 0.1437], ["O", "2a", 0, 0.5987, 0.7856], ["O", "2a", 0, 0.6159, 0.4902], ["O", "2a", 0, 0.7259, 0.8568], ["O", "2a", 0, 0.7551, 0.0962], ["O", "2a", 0, 0.7846, 0.6181], ["O", "2a", 0, 0.8037, 0.2818], ["O", "2a", 0, 0.891, 0.0313], ["O", "2a", 0, 0.9168, 0.5503], ["O", "4b", 0.1556, 0.1979, 0.1322], ["O", "4b", 0.1559, 0.249, 0.577], ["O", "4b", 0.157, 0.2569, 0.3302], ["O", "4b", 0.1582, 0.728, 0.7281], ["O", "4b", 0.1576, 0.4746, 0.5163], ["O", "4b", 0.1574, 0.6163, 0.0792], ["O", "4b", 0.159, 0.9645, 0.2677], ["O", "4b", 0.1621, 0.4017, 0.9175], ["O", "4b", 0.1601, 0.7119, 0.3767], ["O", "4b", 0.1627, 0.1335, 0.8352], ["O", "4b", 0.1638, 0.9177, 0.6737], ["O", "4b", 0.1643, 0.7688, 0.9695], ["O", "4b", 0.1671, 0.9826, 0.414], ["O", "4b", 0.1665, 0.0921, 0.5211], ["O", "4b", 0.1679, 0.4104, 0.267], ["O", "4b", 0.169, 0.0636, 0.0426], ["O", "4b", 0.1672, 0.5706, 0.2927], ["O", "4b", 0.1708, 0.491, 0.6646], ["O", "4b", 0.2035, 0.8765, 0.1471], ["O", "4b", 0.2054, 0.7931, 0.5031], ["O", "4b", 0.2158, 0.9003, 0.8308], ["O", "4b", 0.2217, 0.6093, 0.8983], ["O", "4b", 0.2366, 0.2885, 0.741], ["O", "4b", 0.239, 0.3876, 0.081]], "relaxed_in": "revPBE+D3", "starting_structure": "a measured one from the Crystallography Open Database", "before_relaxation": {"space_group": "Pmn2_1", "cell": {"a": 8.269, "b": 16.655, "c": 19.232}, "sites": [["Li", "2a", 0, 0.0016, 0], ["Li", "2a", 0, 0.0117, 0.4862], ["Li", "2a", 0, 0.4912, 0.2506], ["Li", "2a", 0, 0.4953, 0.7346], ["Li", "4b", 0.216, 0.3392, 0.4954], ["Li", "4b", 0.223, 0.1666, 0.2443], ["Li", "4b", 0.234, 0.6741, 0.4864], ["Li", "4b", 0.235, 0.838, 0.2448], ["Mo", "4b", 0.2011, 0.8625, 0.5733], ["Mo", "4b", 0.2022, 0.8428, 0.0637], ["Mo", "4b", 0.2037, 0.0024, 0.8477], ["Mo", "4b", 0.2042, 0.6478, 0.8172], ["Mo", "4b", 0.2061, 0.4896, 0.0961], ["Mo", "4b", 0.2066, 0.3508, 0.8149], ["Se", "2a", 0, 0.0107, 0.2245], ["Se", "2a", 0, 0.1726, 0.8814], ["Se", "2a", 0, 0.2366, 0.3904], ["Se", "2a", 0, 0.2642, 0.6385], ["Se", "2a", 0, 0.2661, 0.1167], ["Se", "2a", 0, 0.4655, 0.9284], ["Se", "2a", 0, 0.5183, 0.4701], ["Se", "2a", 0, 0.6584, 0.1257], ["Se", "2a", 0, 0.7058, 0.6767], ["Se", "2a", 0, 0.7807, 0.3693], ["Se", "2a", 0, 0.7983, 0.9206], ["Se", "2a", 0, 0.9834, 0.6806], ["O", "2a", 0, 0.0039, 0.7673], ["O", "2a", 0, 0.0078, 0.8986], ["O", "2a", 0, 0.1024, 0.2551], ["O", "2a", 0, 0.1826, 0.6853], ["O", "2a", 0, 0.2693, 0.8493], ["O", "2a", 0, 0.274, 0.0322], ["O", "2a", 0, 0.3126, 0.4442], ["O", "2a", 0, 0.4021, 0.7925], ["O", "2a", 0, 0.4801, 0.0161], ["O", "2a", 0, 0.4916, 0.1455], ["O", "2a", 0, 0.5989, 0.7867], ["O", "2a", 0, 0.613, 0.4939], ["O", "2a", 0, 0.7242, 0.8604], ["O", "2a", 0, 0.7544, 0.0942], ["O", "2a", 0, 0.7878, 0.6239], ["O", "2a", 0, 0.8003, 0.2857], ["O", "2a", 0, 0.8915, 0.0326], ["O", "2a", 0, 0.9177, 0.5523], ["O", "4b", 0.1546, 0.1971, 0.1355], ["O", "4b", 0.1548, 0.2505, 0.578], ["O", "4b", 0.1555, 0.2572, 0.3317], ["O", "4b", 0.1561, 0.7279, 0.7305], ["O", "4b", 0.1567, 0.4736, 0.5182], ["O", "4b", 0.1572, 0.616, 0.0809], ["O", "4b", 0.157, 0.9625, 0.2691], ["O", "4b", 0.159, 0.4019, 0.92], ["O", "4b", 0.1586, 0.7119, 0.3798], ["O", "4b", 0.1604, 0.1331, 0.8372], ["O", "4b", 0.1613, 0.92, 0.6756], ["O", "4b", 0.162, 0.7701, 0.9706], ["O", "4b", 0.1678, 0.9822, 0.4151], ["O", "4b", 0.1704, 0.0925, 0.5247], ["O", "4b", 0.1696, 0.4099, 0.2693], ["O", "4b", 0.1714, 0.065, 0.0435], ["O", "4b", 0.1712, 0.5716, 0.2944], ["O", "4b", 0.172, 0.4907, 0.6656], ["O", "4b", 0.1996, 0.873, 0.1486], ["O", "4b", 0.2009, 0.7931, 0.5076], ["O", "4b", 0.217, 0.902, 0.8334], ["O", "4b", 0.2223, 0.6094, 0.8992], ["O", "4b", 0.2358, 0.2891, 0.7452], ["O", "4b", 0.2369, 0.3889, 0.0828]]}}, "values": {"volume_Å3_per_atom": 13.11, "density_g_per_cm3": 4.02, "formation_energy_eV_per_atom": -1.525, "band_gap_eV": 2.39, "least_direct_gap_eV": 2.41, "magnetic_order": "none"}, "measured": ["The calculation began from the structure of COD 4330274 (Inorganic Chemistry, 2012, doi:10.1021/ic301334c)."], "notes_on_the_results": {"notes": ["Relaxed Li₂Mo₂O₅(SeO₃)₂: space group Pmn2_1, 204 atoms in the primitive cell, 13.11 Å³ per atom, 4.02 g/cm³", "Neighbours: Li1 and Li4 have 4 O at 1.91 to 1.98 Å [LiO₄ tetrahedron, angles 94 to 114°]. Li2 and Li3 have 5 O at 1.98 to 2.09 Å [LiO₅ square pyramid]. Li5, Li6, Li7 and Li8 have 6 O at 1.98 to 2.46 Å. Mo1, Mo2, Mo3 and Mo6 have 6 O (2 at 1.71 to 1.73, 2 at 1.95 to 1.97 and 2 at 2.20 to 2.34 Å, the nearest two 102 to 104° apart) [MoO₆ octahedron, uneven bonds, angles 70 to 104°]. Mo4 and Mo5 have 6 O (2 at 1.71 to 1.74 and 4 at 1.96 to 2.32 Å, the nearest two 103 to 104° apart) [MoO₆ octahedron, uneven bonds, angles 71 to 104°]. Se1, Se2, Se3, Se4, Se5, Se6, Se7, Se8, Se9, Se10, Se11 and Se12 have 3 O at 1.64 to 1.80 Å [SeO₃ trigonal pyramid]. O1, O5, O9, O13, O14 and O15 have 1 Se at 1.72 to 1.73 Å and 2 Mo at 2.29 to 2.34 Å. O2, O8, O10, O11, O17 and O18 have 2 Mo at 1.95 to 1.97 Å and 1 Li at 1.97 to 2.09 Å. O3, O4, O7, O12 and O16 have 1 Se at 1.64 to 1.66 Å and 2 Li at 2.17 to 2.42 Å. O6 has 1 Se at 1.64 Å and 2 Li at 2.46 Å. O19, O20, O21, O23, O25 and O27 have 1 Se at 1.79 to 1.80 Å, 1 Mo at 1.95 to 1.98 Å (Se–O–Mo 129 to 134°) and 1 Li at 2.28 to 2.35 Å. O22, O24, O26, O28, O29 and O30 have 1 Se at 1.73 to 1.74 Å, 1 Li at 2.01 to 2.12 Å and 1 Mo at 2.19 to 2.24 Å. O31, O32, O33, O34, O35, O36, O37, O38, O39, O40, O41 and O42 have 1 Mo at 1.71 to 1.74 Å and 1 Li at 1.91 to 2.11 Å. The shortest Mo–Mo distance is 3.37 Å, Li–Mo 3.37 Å and Li–Li 3.80 Å.", "Formation energy: −1.525 eV per atom, from bcc Li (space group Im-3m), bcc Mo (space group Im-3m), trigonal Se (space group P3_121) and O₂ molecules.", "Magnetism: no moments survive from a start with parallel spins.", "Band gap (revPBE+D3): 2.39 eV, indirect, from Γ to the zone-boundary point k = (0.5, 0.5, 0). The least direct gap is 2.41 eV, at the zone-boundary point k = (0.5, 0.5, 0). Here k is in the reciprocal axes of the conventional cell."]}, "run_times": {"this_calculation": ["The learned potential PET-MAD, first guess at the structure, which DFT may not use (204 atoms): 54 s on 4 vCPUs (Intel Xeon).", "revPBE+D3 single point, 2 runs (204 atoms): 99 s (4 k-points, spin-polarised) and 6.1 min (16 k-points) on 16 vCPUs (Intel Xeon).", "revPBE+D3 relaxation (204 atoms, 4 k-points, 10 steps): 2.6 min on 16 vCPUs (Intel Xeon).", "revPBE+D3 single point with band energies, 2 runs (204 atoms, 4 k-points): 7.3 min (bands at 15 k-points) and 9.3 min (bands at 21 k-points) on 16 vCPUs (Intel Xeon).", "s-dftd3, D3 dispersion energies at several volumes (204 atoms): 2 s on 4 vCPUs (AMD EPYC).", "Together these used 7.2 vCPU-hours."]}}